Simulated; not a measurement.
{"formula": "KLuW2O8", "space_group": "C2/c", "property": "a first look at the phonon spectrum and its stability", "method": {"name": "harmonic phonons in a learned potential, starting from the crystal as relaxed in r²SCAN", "program": "the learned potential PET-OMat", "settings": {"potential": "PET-OMat"}, "run_in": "PET-OMat", "by_quantity": ["standard entropy: PET-OMat, harmonic, on a structure that the potential relaxed and DFT didn't, at 298 K", "heat capacity: PET-OMat, harmonic, at constant volume, on a structure that the potential relaxed and DFT didn't, at 298 K", "highest phonon at Γ without LO–TO splitting: PET-OMat, harmonic, on a structure that the potential relaxed and DFT didn't"], "in_general": "The potential, and not DFT, relaxes the crystal. Force constants come from moving each atom in a supercell. A potential has no electric fields or spins, so the LO–TO splitting is missing. In PET-MAD, 14 of 217 non-magnetic crystals known at room temperature have imaginary modes, and nine in ten of the stable ones' entropies lie within 8% of measured ones (CRC Handbook; Robie and Hemingway, 1995). The potential gives the forces, and no DFT is run. Our own scripts relax the crystal, and find the force constants and frequencies at the calculated wavevectors. phonopy interpolates, and the scripts sum over its modes."}, "notes": ["Dispersion: every mode's frequency in cm⁻¹ along three lines from Γ, in the reciprocal axes of the conventional cell, up to the wave that doubles the primitive cell. A point with * is interpolated."], "structure": {"cell": {"a": 10.631, "b": 10.242, "c": 7.49, "beta": 130.85}, "sites": [["K", "4e", 0, 0.201, 0.25], ["Lu", "4e", 0, 0.773, 0.25], ["W", "8f", 0.1978, 0.4994, 0.2353], ["O", "8f", 0.0219, 0.3903, 0.967], ["O", "8f", 0.1258, 0.0849, 0.6893], ["O", "8f", 0.1919, 0.4238, 0.4447], ["O", "8f", 0.2202, 0.1573, 0.1209]], "relaxed_in": "r²SCAN", "starting_structure": "a measured one from the Crystallography Open Database"}, "values": {"has_no_imaginary_phonon_by_a_learned_potential": true, "lowest_optical_phonon_at_Γ_(negative_if_imaginary)_by_a_learned_potential_in_cm⁻¹": 48, "highest_phonon_at_Γ_without_the_LO_shift_by_a_learned_potential_in_cm⁻¹": 890, "lowest_phonon_among_the_waves_that_double_the_cell_(negative_if_imaginary)_by_a_learned_potential_in_cm⁻¹": 31, "most_imaginary_phonon_(negative_or_0_if_there_is_none)_by_a_learned_potential_in_cm⁻¹": 0, "top_of_the_phonon_spectrum_by_a_learned_potential_in_cm⁻¹": 905, "mean_phonon_frequency_by_a_learned_potential_in_cm⁻¹": 350, "ratio_of_the_lowest_phonon_gap's_upper_edge_to_its_lower_(1_if_there_is_no_gap)_by_a_learned_potential": 1, "zero-point_energy_by_a_learned_potential_in_meV_per_atom": 65.0, "vibrational_entropy_at_298_K_by_a_learned_potential_in_J/(K·mol_of_atoms)": 21.6, "harmonic_heat_capacity_at_298_K_by_a_learned_potential_in_J/(K·mol_of_atoms)": 19.2}, "notes_on_the_results": {"notes": ["Harmonic phonons in the learned potential PET-OMat, which learned PBE, from moving each atom in a supercell at least 14 Å across. The potential itself relaxed the crystal, to 13.59 Å³ per atom, and every value here is for that structure, which DFT didn't relax. The potential has no electric fields, so a polar insulator's LO–TO splitting is missing, and the top of its spectrum may be too low. PET-OMat learned the oxides and fluorides of W with a Hubbard U.", "Stability: no mode is imaginary at the wavevectors that were calculated. Between them the interpolation dips to 15i cm⁻¹ in a few modes, which is probably its own error. A weak instability to a uniform strain can be missed.", "At Γ the optical modes are at 48, 58, 75, 79, 92 (×2), 105, 109, 114, 115, 117, 130, 132, 140, 141, 150, 154, 170, 191, 192, 198, 201, 210, 221, 222, 231, 233, 254, 257, 269, 274, 283, 289, 304, 304, 309, 312, 319, 321, 332, 338, 378, 393, 407, 414, 421, 436, 444, 451, 460, 470, 485, 509, 516, 540, 569, 582, 583, 603, 682, 691, 713, 753, 756, 819, 822, 864, 872 and 890 cm⁻¹. The whole spectrum's top is 905 cm⁻¹.", "On the zone's boundary, where a wave doubles the cell, the lowest mode at each point is 31 cm⁻¹ at q = (1, 0, 0) ≡ (0, 1, 0), 44 cm⁻¹ at q = (1/2, 1/2, 0), 51 cm⁻¹ at q = (1/2, 1/2, 1/2), 65 cm⁻¹ at q = (1, 0, 1/2) and 74 cm⁻¹ at q = (0, 0, 1/2). The softest has 54% of its kinetic energy on W, 26% on Lu and 19% on O, and moves the atoms mostly along a. O moves furthest. Here q is in the reciprocal axes of the conventional cell. After ≡ comes the shortest equivalent wavevector.", "The spectrum has no gap wider than 6 cm⁻¹.", "The mean frequency is 350 cm⁻¹. By element it is 122 for K, 129 for Lu, 196 for W and 444 for O. At 298 K the root-mean-square displacement along one axis, averaged over all directions, is 0.127 Å for K, 0.075 Å for Lu, 0.076 Å for W and 0.095 Å for O. No displacement here counts as a value, and each may be far off, since they rest on the longest waves, which the interpolation makes too soft.", "The zero-point energy is 65.0 meV per atom, and the vibrational free energy, with it, is 33 meV per atom at 298 K, −60 at 600 K and −239 at 1000 K. At 298 K the entropy is 21.6 and the heat capacity at constant volume 19.2 J/(K·mol of atoms), which is 77% of 3R. These leave out anharmonicity, thermal expansion and any part of the electrons or spins.", "Along (ζ, 0, 0), ζ = 0: 0 (×3), 48, 58, 75, 79, 92 (×2), 105, 109, 114, 115, 117, 130, 132, 140, 141, 150, 154, 170, 191, 192, 198, 201, 210, 221, 222, 231, 233, 254, 257, 269, 274, 283, 289, 304, 304, 309, 312, 319, 321, 332, 338, 378, 393, 406, 414, 421, 436, 444, 451, 460, 470, 485, 509, 516, 540, 569, 582, 583, 603, 682, 691, 713, 753, 756, 819, 822, 864, 872, 890; ζ = 1/2*: 37, 45, 51, 72, 87, 90, 94, 96, 102, 103, 115, 117, 124 (×2), 130, 135, 140, 146, 161, 162, 168, 172, 180, 191, 197, 208, 209, 219, 224, 229, 247, 263, 264, 276, 284, 292, 292, 296, 314, 316, 322, 324, 331, 374, 381, 389, 410, 415, 423, 436, 445, 449, 461, 468, 479, 512, 521, 565, 579, 584, 591, 638, 674, 698, 716, 742, 744, 846, 859, 868, 874, 886; ζ = 1: 31, 49, 53, 65, 93, 95, 98, 103, 109, 109, 113, 116, 118, 126, 129, 133, 148, 151, 154, 158, 164, 174, 174, 196, 197, 201, 221, 223 (×2), 230, 249, 264, 268, 274, 280, 281, 297, 303, 311, 317, 325, 334, 343, 344, 390, 391, 401, 410, 431, 436, 442, 444, 456, 474, 477, 508, 510, 571, 573, 579, 584, 651, 669, 701, 727, 734, 735, 823, 863, 890, 890, 903.", "Along (0, ζ, 0), ζ = 0: as above; ζ = 1/2*: 24, 39, 48, 68, 72, 87, 94, 96, 98, 105, 110, 113, 116, 122, 126, 131, 145, 146, 155, 158, 170, 178, 193, 195, 202, 205, 222, 223, 227, 230, 251, 257, 268, 281, 282, 284, 301, 305, 308, 320, 323, 327, 334, 344, 383, 395, 401, 411, 426, 440, 442, 446, 464, 473, 486, 502, 521, 565, 575, 581, 586, 622, 677, 695, 727, 740, 756, 829, 851, 869, 891, 892; ζ = 1: 31, 49, 53, 65, 93, 95, 98, 103, 109, 109, 113, 116, 118, 126, 129, 133, 148, 151, 154, 158, 164, 174, 174, 196, 197, 201, 221, 223 (×2), 230, 249, 264, 268, 274, 280, 281, 297, 303, 311, 317, 325, 334, 343, 344, 390, 391, 401, 410, 431, 436, 442, 444, 456, 474, 477, 508, 510, 571, 573, 579, 584, 651, 669, 701, 727, 734, 735, 823, 863, 890, 890, 903.", "Along (0, 0, ζ), ζ = 0: as above; ζ = 1/4*: 35, 46, 67, 72, 79, 91, 97, 98, 100, 107, 113, 115, 119, 125, 130, 131, 136, 144, 148, 168, 174, 184, 191, 196, 205, 216, 218, 229, 234, 238, 243, 246, 278, 281, 285, 297, 302, 303, 311, 315, 320, 330, 346, 373, 376, 392, 408, 412, 419, 432, 438, 447, 460, 470, 488, 507, 518, 529, 587, 599, 617, 641, 679, 696, 714, 749, 764, 825, 836, 868, 872, 895; ζ = 1/2: 74 (×2), 77 (×2), 91 (×2), 104 (×2), 113 (×2), 124 (×2), 132 (×2), 137 (×2), 144 (×2), 161 (×2), 169 (×2), 188 (×2), 206 (×2), 219 (×2), 226 (×2), 237 (×2), 282 (×2), 290 (×2), 310 (×2), 319 (×2), 340 (×2), 355 (×2), 400 (×2), 411 (×2), 423 (×2), 437 (×2), 466 (×2), 498 (×2), 523 (×2), 595 (×2), 659 (×2), 700 (×2), 736 (×2), 807 (×2), 865 (×2), 881 (×2)."], "on_the_method": {"caveats": ["Stability: no mode is imaginary at the wavevectors that were calculated. Between them the interpolation dips to 15i cm⁻¹ in a few modes, which is probably its own error."]}}, "run_times": {"this_calculation": ["The learned potential PET-OMat, relaxation, and finite-displacement phonons in a supercell (192 atoms, 144 displacements): 1.9 min on 4 vCPUs (AMD EPYC).", "phonopy, phonon spectrum and thermal properties from given force constants (24 atoms): 3 s on 4 vCPUs (AMD EPYC).", "phonopy, phonon dispersion from given force constants (24 atoms): 2 s on 4 vCPUs (AMD EPYC).", "Together these used 7.9 vCPU-minutes."]}}